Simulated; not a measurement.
{"formula": "Nb5WMo6", "space_group": "Immm", "property": "orbital make-up of the electronic states", "method": {"name": "r²SCAN, with Löwdin's projections of the states", "program": "our DFT code", "known_error": "In our tests on 61 crystals, our DFT code and VASP agreed within 0.05 eV on a centre and 1 point on a share nine times in ten, but another choice of orbitals often changes a share by 10 to 60% of itself, and typically moves a centre by 0.1 eV, or by 0.3 for an early metal's d and 0.7 for a metal's p."}, "notes": ["Our DFT code projects the states on free atoms' orbitals, made orthogonal by Löwdin's method, and our own script averages over energy, so counts and shares are approximate.", "A shell's centre is the mean energy of the middle 80% of its filled states, over all its element's atoms, and its marks are the means around their 10% and 90% points. Its count includes its share of the bonds, so a formally empty shell has one too.", "Energies are from the Fermi level, and states are counted down to −17 eV. A shell may have gaps between its marks, so its centre is a mean and needn't be a level. Weight in a distant band can pull a mark far out, and the centre too.", "Densities of states are of both spins, and are converged to about 5%, except beside narrow peaks and in dips. Those at the Fermi level are averaged over about 0.1 eV, so beside a steep edge they take in its tail.", "The rest of the states lies in shells that aren't named, such as most elements' outer s, or in no orbital, as between the atoms. Most metals' empty p shells aren't projected on, so their neighbours' counts and shares take in part of that weight.", "These states are calculated without spin–orbit coupling, which would split W 5d."], "structure": {"cell": {"a": 4.539, "b": 6.412, "c": 13.617}, "sites": [["Nb", "2a", 0, 0, 0], ["Nb", "4i", 0, 0, 0.3343], ["Nb", "4j", 0.5, 0, 0.1668], ["W", "2d", 0.5, 0, 0.5], ["Mo", "4h", 0, 0.2471, 0.5], ["Mo", "8l", 0, 0.2515, 0.1653]], "relaxed_in": "r²SCAN", "starting_structure": "a calculated one from the Alexandria database"}, "values": {"filled_shells": {"Nb 4d": {"electrons_per_atom": 4.2, "centre_eV": -2.2, "lower_mark_eV": -4.0, "upper_mark_eV": -0.7}, "W 5d": {"electrons_per_atom": 4.8, "centre_eV": -2.54, "lower_mark_eV": -4.1, "upper_mark_eV": -0.8}, "Mo 4d": {"electrons_per_atom": 5.2, "centre_eV": -2.16, "lower_mark_eV": -3.9, "upper_mark_eV": -0.6}}, "states_at_the_fermi_level_per_eV_per_atom": 0.53, "mean_states_per_eV_per_atom_in_ranges_from_the_fermi_level": {"−1.5 to 0 eV": 1.17, "−0.3 to 0 eV": 0.57, "0 to 0.3 eV": 0.5, "0 to 1.5 eV": 0.5}, "shares_at_the_fermi_level_percent": {"Mo 4d": 49, "Nb 4d": 27, "W 5d": 5, "the rest": 19}, "states_at_the_fermi_level_per_eV_per_atom_of_its_element": {"Nb 4d": 0.34, "W 5d": 0.3, "Mo 4d": 0.51}}, "ground_state": {"method": "r²SCAN", "program": "our DFT code", "energy_above_hull_meV_per_atom": 3, "magnetic_order": "none"}, "notes_on_the_results": {"notes": ["Within 1.5 eV of the Fermi level the density of states, per eV and atom and averaged over about 0.1 eV, is highest (1.83) at −0.90 eV. It stays above half of that from −2.63 to −0.43 eV, which reaches beyond those 1.5 eV. Within 1.5 eV of the Fermi level it is lowest (0.35) at +1.00 eV."]}, "run_times": {"this_property": ["Our DFT code, r²SCAN single point with density of states (12 atoms, 8×8×8 k-mesh, 15×15×15 k-mesh for the density of states): 61 s on 16 vCPUs (AMD EPYC)."]}}